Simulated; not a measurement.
{"material": "amorphous Al₁O₀.₆N₀.₆ on Ge", "family": "amorphous insulators on silicon, germanium and other cubic channels", "design": {"channel": "Ge", "host": "Al", "guest": "Al", "share": 0.2, "nitrogen": 0.5}, "what": "one periodic stack of amorphous Al₁O₀.₆N₀.₆ and Ge(001), with two interfaces", "formula": "Al76Ge88N52O52", "method": "A stack is periodic, with two abrupt interfaces on Ge(001), and has no native oxide, interlayer, hydrogen or fixed charge. The insulator has just enough extra anions to take the electrons of the faces' cut bonds. The insulator was melted and quenched between the faces by the learned potential PET-MAD, with every mass set to 25 u, under restraints that keep the channel whole, its back bonds free of anions, the anions apart and the film unpolarised. Then r²SCAN relaxed it for up to about eight steps at one k-point, with the channel's inner planes held, and lined up the two sides by the potentials at their atoms. The insulator's edges are medians over 6 cells of the glass alone, which PET-MAD quenched and r²SCAN relaxed. They are from PBE0 with 1/ε∞ of exact exchange, in one snapshot of PET-MAD's zero-point and 300 K vibrations. The channel's edges are HSE06's at r²SCAN's lattice, with the valence edge raised as spin–orbit coupling raises r²SCAN's. The code is our DFT code, but for the channel's lattice and spin–orbit shift and the glass's ε∞, which are VASP's.", "check_against_measurements": {"summary": "This method failed its check, against internal photoemission from one group on 12 channels and photoemission from seven groups on silicon. Between channels, a change in the insulator's conduction edge over the channel's valence edge was 0.68 eV off (root mean square), where 0.5 was allowed and predicting no change gives 0.70. A change of insulator was 0.69 eV off for electrons, against 0.64, and 0.87 for holes, against 0.92. Without silica, both were about twice as far off as predicting no change. Against internal photoemission, the conduction edges of insulators other than silica lay 0.5 eV too low on silicon, on average, and 0.5 eV too high on germanium. Barriers for holes were 0.7 eV too high on average, and Al₂O₃'s and HfO₂'s on silicon 0.9 to 2.3 eV too high. Nine of the alloy channels weren't compared, SiGe among them. The channel's gap, which the barrier for electrons subtracts, is unchecked, as are the density, the permittivity and the bonds.", "properties": {}}, "caveats": ["The potential feels no long-range field, and it sets where the ions near the interface end up, and so the interface's dipole. Melting eight pairs again in r²SCAN moved their mean barriers by up to 0.7 eV, and the standard errors leave that out.", "A stack has a gap if r²SCAN gives it over 0.3 eV at its one k-point. The others are averaged in, and the mean is unsound if they are the majority.", "By our own rule, a cell is partly crystallised if its cations' strongest Bragg peak is over half a perfect crystal's. Glassy ones have 0.15 to 0.4 of it, and some lie between.", "The hybrid's gaps of these glasses can miss those of real films by about 2 eV either way. Silica's is 9.9 eV against a measured 8.9 (Afanas'ev and Stesmans, 2000)."], "against_photoemission": "This very pair wasn't compared. In the check's Al₂O₃ on Ge, the insulator's conduction edge over the channel's valence edge is 0.58 eV above one group's measured value, and the barrier for holes is 0.48 eV above what follows from that group's gap of the insulator. Nitrogen moves the valence edge, and this design may miss by another amount.", "this_stack": {"electron_barrier_ev": null, "hole_barrier_ev": null, "r2scan_gap_at_one_k_point_ev": 0.056}, "mean_of_all_stacks": {"electron_barrier_ev": null, "hole_barrier_ev": null, "percent_with_a_gap": 20.0}, "partly_crystallised": false, "strongest_bragg_peak_of_the_cations": 0.226, "mean_atom_of_the_channel_faces": {"bonds_to_insulator_anions": 1.812, "bonds_to_insulator_cations": 0.312, "bonds_along_the_face": 0.0, "share_with_under_four_bonds": 0.188}, "largest_force_left_ev_angstrom": 0.076, "quench_ps": 13.8, "structure_from_learned_potential": {"lattice_angstrom": [[11.361, 0.0, 0.0], [0.0, 11.361, 0.0], [0.0, 0.0, 33.23]], "sites_fractional": [["Ge", 0.042, 0.0362, 0.4362], ["Ge", 0.2327, 0.2527, 0.4334], ["Ge", 0.9702, 0.4851, 0.4243], ["Ge", 0.2751, 0.7759, 0.4194], ["Ge", 0.481, 0.985, 0.4288], ["Ge", 0.7629, 0.2671, 0.4476], ["Ge", 0.5037, 0.5228, 0.4308], ["Ge", 0.7387, 0.7399, 0.4166], ["Ge", 0.1199, 0.3736, 0.3855], ["Ge", 0.3682, 0.1298, 0.388], ["Ge", 0.1232, 0.8887, 0.3834], ["Ge", 0.3763, 0.6239, 0.3817], ["Ge", 0.6287, 0.361, 0.392], ["Ge", 0.8675, 0.1292, 0.3952], ["Ge", 0.6103, 0.8777, 0.381], ["Ge", 0.8701, 0.6177, 0.3775], ["Ge", 0.9935, 0.2431, 0.3447], ["Ge", 0.2535, 0.0047, 0.3413], ["Ge", 0.0009, 0.7533, 0.3421], ["Ge", 0.2455, 0.4971, 0.3425], ["Ge", 0.4976, 0.2504, 0.3451], ["Ge", 0.7525, 0.0027, 0.3453], ["Ge", 0.4987, 0.7481, 0.339], ["Ge", 0.7389, 0.49, 0.3417], ["Ge", 0.125, 0.125, 0.2991], ["Ge", 0.375, 0.375, 0.2991], ["Ge", 0.125, 0.625, 0.2991], ["Ge", 0.375, 0.875, 0.2991], ["Ge", 0.625, 0.125, 0.2991], ["Ge", 0.875, 0.375, 0.2991], ["Ge", 0.625, 0.625, 0.2991], ["Ge", 0.875, 0.875, 0.2991], ["Ge", 0.0, 0.0, 0.2564], ["Ge", 0.25, 0.25, 0.2564], ["Ge", 0.0, 0.5, 0.2564], ["Ge", 0.25, 0.75, 0.2564], ["Ge", 0.5, 0.0, 0.2564], ["Ge", 0.75, 0.25, 0.2564], ["Ge", 0.5, 0.5, 0.2564], ["Ge", 0.75, 0.75, 0.2564], ["Ge", 0.125, 0.375, 0.2137], ["Ge", 0.375, 0.125, 0.2137], ["Ge", 0.125, 0.875, 0.2137], ["Ge", 0.375, 0.625, 0.2137], ["Ge", 0.625, 0.375, 0.2137], ["Ge", 0.875, 0.125, 0.2137], ["Ge", 0.625, 0.875, 0.2137], ["Ge", 0.875, 0.625, 0.2137], ["Ge", 0.0, 0.25, 0.1709], ["Ge", 0.25, 0.0, 0.1709], ["Ge", 0.0, 0.75, 0.1709], ["Ge", 0.25, 0.5, 0.1709], ["Ge", 0.5, 0.25, 0.1709], ["Ge", 0.75, 0.0, 0.1709], ["Ge", 0.5, 0.75, 0.1709], ["Ge", 0.75, 0.5, 0.1709], ["Ge", 0.125, 0.125, 0.1282], ["Ge", 0.375, 0.375, 0.1282], ["Ge", 0.125, 0.625, 0.1282], ["Ge", 0.375, 0.875, 0.1282], ["Ge", 0.625, 0.125, 0.1282], ["Ge", 0.875, 0.375, 0.1282], ["Ge", 0.625, 0.625, 0.1282], ["Ge", 0.875, 0.875, 0.1282], ["Ge", 0.0007, 0.0019, 0.0824], ["Ge", 0.2482, 0.2528, 0.0834], ["Ge", 0.9978, 0.505, 0.0851], ["Ge", 0.2622, 0.743, 0.0849], ["Ge", 0.5018, 0.9966, 0.0856], ["Ge", 0.7624, 0.243, 0.0845], ["Ge", 0.4989, 0.4986, 0.0851], ["Ge", 0.7493, 0.756, 0.0845], ["Ge", 0.1235, 0.3867, 0.0402], ["Ge", 0.3918, 0.1347, 0.0434], ["Ge", 0.1339, 0.8674, 0.0449], ["Ge", 0.3874, 0.6221, 0.0369], ["Ge", 0.6422, 0.3834, 0.0483], ["Ge", 0.8925, 0.1387, 0.0332], ["Ge", 0.6159, 0.8673, 0.0395], ["Ge", 0.8798, 0.6381, 0.0424], ["Ge", 0.9677, 0.3315, 0.9885], ["Ge", 0.2684, 0.9964, 0.0092], ["Ge", 0.0266, 0.7379, 0.9971], ["Ge", 0.2433, 0.5132, 0.9944], ["Ge", 0.5435, 0.2494, 0.0027], ["Ge", 0.7349, 0.0125, 0.0004], ["Ge", 0.5407, 0.7073, 0.9885], ["Ge", 0.7443, 0.5197, 0.0027], ["Al", 0.2808, 0.8312, 0.6705], ["Al", 0.9083, 0.6311, 0.6796], ["N", 0.8102, 0.4972, 0.8811], ["O", 0.357, 0.993, 0.5788], ["N", 0.6675, 0.1264, 0.8537], ["O", 0.6973, 0.1063, 0.763], ["N", 0.0119, 0.3494, 0.9331], ["Al", 0.0473, 0.8993, 0.5331], ["Al", 0.0804, 0.9704, 0.6226], ["Al", 0.8958, 0.9053, 0.6902], ["Al", 0.6638, 0.2848, 0.8473], ["N", 0.0029, 0.4833, 0.8238], ["O", 0.954, 0.2334, 0.8646], ["Al", 0.5845, 0.4829, 0.582], ["O", 0.8228, 0.5949, 0.5171], ["Al", 0.4096, 0.405, 0.9279], ["N", 0.2272, 0.7864, 0.7185], ["Al", 0.5724, 0.6121, 0.7711], ["Al", 0.6545, 0.849, 0.9266], ["N", 0.0202, 0.8354, 0.9563], ["Al", 0.2971, 0.8419, 0.5792], ["O", 0.106, 0.5999, 0.9786], ["Al", 0.1981, 0.815, 0.7728], ["Al", 0.9012, 0.7005, 0.4862], ["N", 0.137, 0.2756, 0.6989], ["O", 0.4549, 0.5747, 0.4819], ["Al", 0.3122, 0.8775, 0.8541], ["O", 0.0142, 0.7512, 0.5171], ["O", 0.5395, 0.1271, 0.6847], ["N", 0.8315, 0.4123, 0.9753], ["O", 0.1958, 0.1563, 0.8939], ["Al", 0.1552, 0.4911, 0.8053], ["N", 0.9888, 0.0307, 0.6687], ["Al", 0.8456, 0.1177, 0.8593], ["Al", 0.337, 0.1698, 0.8714], ["Al", 0.5932, 0.7541, 0.5603], ["Al", 0.477, 0.2797, 0.5717], ["Al", 0.1072, 0.1411, 0.6749], ["Al", 0.2177, 0.2542, 0.6054], ["Al", 0.2872, 0.642, 0.7329], ["O", 0.0208, 0.0651, 0.5383], ["O", 0.4266, 0.7649, 0.6624], ["O", 0.7182, 0.2879, 0.9032], ["Al", 0.8382, 0.3857, 0.9206], ["Al", 0.8223, 0.7512, 0.7676], ["O", 0.8797, 0.6412, 0.7349], ["Al", 0.9532, 0.8709, 0.8332], ["Al", 0.0302, 0.3005, 0.7401], ["Al", 0.4849, 0.6901, 0.8966], ["N", 0.342, 0.8894, 0.7981], ["N", 0.8121, 0.8061, 0.4585], ["O", 0.0583, 0.6019, 0.6616], ["Al", 0.8146, 0.2181, 0.7559], ["Al", 0.3941, 0.586, 0.5375], ["N", 0.3373, 0.1758, 0.8174], ["O", 0.477, 0.3483, 0.9709], ["N", 0.601, 0.0227, 0.4603], ["O", 0.5487, 0.5618, 0.6265], ["N", 0.5062, 0.1705, 0.5336], ["N", 0.5092, 0.5252, 0.9006], ["O", 0.6395, 0.6787, 0.6909], ["O", 0.2032, 0.8564, 0.5371], ["Al", 0.9662, 0.0027, 0.7744], ["N", 0.3877, 0.0036, 0.8795], ["Al", 0.8385, 0.863, 0.6072], ["Al", 0.4362, 0.9512, 0.9318], ["N", 0.5992, 0.9162, 0.825], ["Al", 0.7016, 0.905, 0.4869], ["O", 0.6369, 0.6189, 0.4414], ["Al", 0.8228, 0.618, 0.5718], ["O", 0.9646, 0.1543, 0.7584], ["O", 0.4116, 0.2888, 0.8932], ["N", 0.4011, 0.3492, 0.747], ["O", 0.5875, 0.5939, 0.5432], ["O", 0.7503, 0.4788, 0.5843], ["O", 0.7912, 0.2895, 0.8132], ["Al", 0.9229, 0.9547, 0.9323], ["Al", 0.5471, 0.014, 0.8651], ["O", 0.3158, 0.0792, 0.7363], ["N", 0.6583, 0.7451, 0.7789], ["Al", 0.5462, 0.389, 0.7315], ["O", 0.9913, 0.8846, 0.5853], ["Al", 0.5265, 0.258, 0.6525], ["Al", 0.5181, 0.8621, 0.7801], ["Al", 0.6312, 0.1123, 0.5063], ["O", 0.9544, 0.8776, 0.8858], ["Al", 0.3335, 0.071, 0.6242], ["Al", 0.4281, 0.0292, 0.7067], ["N", 0.4921, 0.7914, 0.9433], ["N", 0.1724, 0.1094, 0.6251], ["Al", 0.9122, 0.4688, 0.5013], ["N", 0.8624, 0.7359, 0.8239], ["Al", 0.1086, 0.5156, 0.9271], ["O", 0.2528, 0.508, 0.7034], ["N", 0.7418, 0.7546, 0.5846], ["N", 0.2633, 0.4708, 0.9424], ["O", 0.538, 0.3487, 0.8262], ["N", 0.5994, 0.8005, 0.5081], ["O", 0.6569, 0.148, 0.9754], ["Al", 0.6848, 0.1331, 0.9187], ["N", 0.0776, 0.904, 0.7963], ["N", 0.2437, 0.2379, 0.5482], ["Al", 0.3627, 0.1064, 0.5389], ["O", 0.8308, 0.075, 0.9109], ["N", 0.8673, 0.3905, 0.4547], ["Al", 0.6615, 0.0508, 0.7115], ["O", 0.9877, 0.4218, 0.5422], ["O", 0.8284, 0.2612, 0.6357], ["Al", 0.5268, 0.7702, 0.7035], ["O", 0.2806, 0.6111, 0.6301], ["N", 0.8764, 0.3563, 0.7341], ["O", 0.0419, 0.0669, 0.9329], ["N", 0.0514, 0.6285, 0.8934], ["N", 0.4302, 0.4355, 0.5608], ["N", 0.0064, 0.5773, 0.4682], ["O", 0.816, 0.2379, 0.552], ["O", 0.1858, 0.879, 0.8887], ["N", 0.184, 0.8372, 0.6243], ["Al", 0.1886, 0.5139, 0.6532], ["O", 0.2188, 0.737, 0.4687], ["Al", 0.8382, 0.1037, 0.6529], ["Al", 0.1423, 0.1458, 0.5141], ["O", 0.4486, 0.6741, 0.7411], ["Al", 0.9333, 0.5996, 0.855], ["N", 0.8056, 0.5047, 0.6749], ["Al", 0.0538, 0.2095, 0.9068], ["O", 0.6085, 0.3174, 0.5997], ["N", 0.2205, 0.6446, 0.7862], ["Al", 0.3151, 0.0502, 0.7866], ["Al", 0.8024, 0.5011, 0.7351], ["Al", 0.4672, 0.4651, 0.8509], ["Al", 0.1295, 0.645, 0.4986], ["Al", 0.2524, 0.363, 0.7264], ["O", 0.758, 0.9754, 0.6769], ["Al", 0.422, 0.6567, 0.6239], ["O", 0.9833, 0.6242, 0.5882], ["O", 0.8281, 0.0288, 0.6037], ["N", 0.3, 0.9927, 0.9579], ["N", 0.9147, 0.7838, 0.6542], ["Al", 0.1869, 0.0126, 0.9186], ["N", 0.3119, 0.4569, 0.8299], ["N", 0.5389, 0.9243, 0.7275], ["Al", 0.3389, 0.6218, 0.8222], ["N", 0.5897, 0.9968, 0.9191], ["O", 0.2687, 0.0491, 0.5028], ["O", 0.7788, 0.9059, 0.9591], ["N", 0.6074, 0.3706, 0.6808], ["O", 0.1453, 0.3788, 0.7672], ["Al", 0.8592, 0.0912, 0.5527], ["N", 0.762, 0.0217, 0.5179], ["Al", 0.5946, 0.6522, 0.4927], ["N", 0.6507, 0.73, 0.886], ["Al", 0.7042, 0.029, 0.809], ["Al", 0.3817, 0.3205, 0.8008], ["N", 0.2156, 0.5518, 0.5345], ["O", 0.7739, 0.1787, 0.7002], ["O", 0.4952, 0.5947, 0.8179], ["N", 0.4211, 0.729, 0.5728], ["O", 0.8824, 0.8896, 0.7434], ["Al", 0.2433, 0.9006, 0.4865], ["N", 0.8634, 0.0085, 0.8192], ["N", 0.6627, 0.6127, 0.9662], ["N", 0.3573, 0.892, 0.4452], ["Al", 0.0785, 0.505, 0.5724], ["Al", 0.9055, 0.3704, 0.8381], ["Al", 0.6951, 0.773, 0.8336], ["N", 0.3937, 0.2244, 0.6197], ["O", 0.082, 0.9346, 0.4765], ["Al", 0.7858, 0.338, 0.6818], ["Al", 0.7712, 0.3232, 0.5908], ["N", 0.1715, 0.4097, 0.6065], ["N", 0.1104, 0.1717, 0.458], ["O", 0.3507, 0.9772, 0.6647], ["Al", 0.6757, 0.5743, 0.9066], ["N", 0.6524, 0.4857, 0.7544], ["Al", 0.6479, 0.5399, 0.6692], ["Al", 0.0513, 0.7277, 0.6262], ["O", 0.3641, 0.728, 0.8643], ["Al", 0.2702, 0.4056, 0.555], ["Al", 0.0669, 0.781, 0.9065]]}, "structure_after_r2scan": {"lattice_angstrom": [[11.361, 0.0, 0.0], [0.0, 11.361, 0.0], [0.0, 0.0, 33.23]], "sites_fractional": [["Ge", 0.042, 0.0309, 0.4375], ["Ge", 0.2284, 0.2484, 0.4346], ["Ge", 0.9679, 0.4822, 0.4249], ["Ge", 0.2745, 0.7726, 0.4211], ["Ge", 0.4804, 0.9791, 0.4305], ["Ge", 0.762, 0.263, 0.449], ["Ge", 0.5034, 0.5227, 0.4309], ["Ge", 0.7374, 0.7375, 0.4181], ["Ge", 0.119, 0.3727, 0.3856], ["Ge", 0.368, 0.1268, 0.3885], ["Ge", 0.1224, 0.8849, 0.3841], ["Ge", 0.3739, 0.6224, 0.3817], ["Ge", 0.6282, 0.3585, 0.3919], ["Ge", 0.8642, 0.1304, 0.394], ["Ge", 0.6106, 0.875, 0.3816], ["Ge", 0.8686, 0.6168, 0.378], ["Ge", 0.994, 0.2415, 0.345], ["Ge", 0.2516, 0.0031, 0.342], ["Ge", 0.9998, 0.752, 0.3421], ["Ge", 0.2442, 0.4952, 0.3422], ["Ge", 0.4959, 0.2489, 0.3449], ["Ge", 0.7513, 0.0014, 0.3449], ["Ge", 0.4976, 0.7469, 0.3395], ["Ge", 0.7372, 0.4891, 0.342], ["Ge", 0.125, 0.125, 0.2991], ["Ge", 0.375, 0.375, 0.2991], ["Ge", 0.125, 0.625, 0.2991], ["Ge", 0.375, 0.875, 0.2991], ["Ge", 0.625, 0.125, 0.2991], ["Ge", 0.875, 0.375, 0.2991], ["Ge", 0.625, 0.625, 0.2991], ["Ge", 0.875, 0.875, 0.2991], ["Ge", 0.0, 0.0, 0.2564], ["Ge", 0.25, 0.25, 0.2564], ["Ge", 0.0, 0.5, 0.2564], ["Ge", 0.25, 0.75, 0.2564], ["Ge", 0.5, 0.0, 0.2564], ["Ge", 0.75, 0.25, 0.2564], ["Ge", 0.5, 0.5, 0.2564], ["Ge", 0.75, 0.75, 0.2564], ["Ge", 0.125, 0.375, 0.2137], ["Ge", 0.375, 0.125, 0.2137], ["Ge", 0.125, 0.875, 0.2137], ["Ge", 0.375, 0.625, 0.2137], ["Ge", 0.625, 0.375, 0.2137], ["Ge", 0.875, 0.125, 0.2137], ["Ge", 0.625, 0.875, 0.2137], ["Ge", 0.875, 0.625, 0.2137], ["Ge", 0.0, 0.25, 0.1709], ["Ge", 0.25, 0.0, 0.1709], ["Ge", 0.0, 0.75, 0.1709], ["Ge", 0.25, 0.5, 0.1709], ["Ge", 0.5, 0.25, 0.1709], ["Ge", 0.75, 0.0, 0.1709], ["Ge", 0.5, 0.75, 0.1709], ["Ge", 0.75, 0.5, 0.1709], ["Ge", 0.125, 0.125, 0.1282], ["Ge", 0.375, 0.375, 0.1282], ["Ge", 0.125, 0.625, 0.1282], ["Ge", 0.375, 0.875, 0.1282], ["Ge", 0.625, 0.125, 0.1282], ["Ge", 0.875, 0.375, 0.1282], ["Ge", 0.625, 0.625, 0.1282], ["Ge", 0.875, 0.875, 0.1282], ["Ge", 0.9988, 0.0024, 0.0833], ["Ge", 0.2473, 0.2521, 0.084], ["Ge", 0.998, 0.5038, 0.0853], ["Ge", 0.2615, 0.7437, 0.0855], ["Ge", 0.5008, 0.9964, 0.086], ["Ge", 0.7616, 0.2426, 0.085], ["Ge", 0.4973, 0.498, 0.0858], ["Ge", 0.7498, 0.7559, 0.0849], ["Ge", 0.1211, 0.3826, 0.0406], ["Ge", 0.3901, 0.1338, 0.0437], ["Ge", 0.1267, 0.8634, 0.0462], ["Ge", 0.3833, 0.6192, 0.0376], ["Ge", 0.6383, 0.3801, 0.0494], ["Ge", 0.8882, 0.135, 0.0333], ["Ge", 0.6141, 0.8666, 0.0403], ["Ge", 0.8772, 0.6346, 0.0429], ["Ge", 0.9641, 0.3275, 0.9892], ["Ge", 0.263, 0.9932, 0.0116], ["Ge", 0.0238, 0.7326, 0.9983], ["Ge", 0.2382, 0.5089, 0.9956], ["Ge", 0.541, 0.2491, 0.0031], ["Ge", 0.7299, 0.0112, 0.0009], ["Ge", 0.5361, 0.7074, 0.9911], ["Ge", 0.7409, 0.5151, 0.0046], ["Al", 0.2762, 0.8243, 0.6718], ["Al", 0.9028, 0.6242, 0.6808], ["N", 0.801, 0.5087, 0.8879], ["O", 0.3527, 0.9868, 0.5807], ["N", 0.6654, 0.1205, 0.8557], ["O", 0.6934, 0.0982, 0.7638], ["N", 0.0074, 0.3437, 0.9335], ["Al", 0.0442, 0.894, 0.5343], ["Al", 0.0753, 0.9638, 0.624], ["Al", 0.8887, 0.8982, 0.6911], ["Al", 0.6667, 0.2801, 0.8489], ["N", 0.003, 0.4712, 0.8284], ["O", 0.9614, 0.2137, 0.864], ["Al", 0.5802, 0.4767, 0.5828], ["O", 0.8208, 0.5878, 0.5178], ["Al", 0.4057, 0.4009, 0.9289], ["N", 0.2261, 0.7793, 0.7205], ["Al", 0.569, 0.6075, 0.7718], ["Al", 0.6477, 0.8474, 0.9284], ["N", 0.0158, 0.8293, 0.9574], ["Al", 0.2924, 0.8361, 0.5809], ["O", 0.1022, 0.5958, 0.9802], ["Al", 0.1937, 0.8081, 0.7746], ["Al", 0.8992, 0.6946, 0.4874], ["N", 0.1346, 0.2674, 0.7002], ["O", 0.4526, 0.5699, 0.4818], ["Al", 0.3071, 0.8719, 0.8558], ["O", 0.0117, 0.7464, 0.5181], ["O", 0.5337, 0.1205, 0.6861], ["N", 0.8284, 0.4074, 0.9771], ["O", 0.1933, 0.1482, 0.8967], ["Al", 0.1544, 0.4833, 0.8076], ["N", 0.9837, 0.0234, 0.6701], ["Al", 0.8438, 0.1057, 0.8606], ["Al", 0.3345, 0.1621, 0.8744], ["Al", 0.5871, 0.7472, 0.5621], ["Al", 0.4718, 0.2741, 0.5738], ["Al", 0.1018, 0.1343, 0.6759], ["Al", 0.2132, 0.2484, 0.6069], ["Al", 0.2827, 0.6329, 0.7346], ["O", 0.0177, 0.0603, 0.5395], ["O", 0.4228, 0.7614, 0.6631], ["O", 0.7211, 0.2845, 0.9036], ["Al", 0.835, 0.3876, 0.9215], ["Al", 0.8173, 0.7431, 0.769], ["O", 0.8746, 0.6334, 0.7361], ["Al", 0.9463, 0.8599, 0.8343], ["Al", 0.027, 0.2921, 0.7406], ["Al", 0.4777, 0.688, 0.8988], ["N", 0.3378, 0.8844, 0.8], ["N", 0.8086, 0.8012, 0.4607], ["O", 0.0529, 0.5952, 0.6629], ["Al", 0.811, 0.2079, 0.7553], ["Al", 0.3896, 0.5802, 0.5391], ["N", 0.3389, 0.1695, 0.8204], ["O", 0.4754, 0.3542, 0.9735], ["N", 0.5963, 0.0172, 0.4636], ["O", 0.5454, 0.557, 0.6272], ["N", 0.5027, 0.1644, 0.536], ["N", 0.5036, 0.5231, 0.9027], ["O", 0.6347, 0.6731, 0.6917], ["O", 0.2, 0.8515, 0.5386], ["Al", 0.9618, 0.9925, 0.7756], ["N", 0.3833, 0.9961, 0.8819], ["Al", 0.8355, 0.8575, 0.6077], ["Al", 0.432, 0.9484, 0.9339], ["N", 0.5942, 0.9116, 0.8271], ["Al", 0.6995, 0.9004, 0.4887], ["O", 0.636, 0.6165, 0.4424], ["Al", 0.82, 0.6104, 0.5725], ["O", 0.9612, 0.1454, 0.7598], ["O", 0.4098, 0.2745, 0.899], ["N", 0.3979, 0.3438, 0.7497], ["O", 0.5822, 0.5888, 0.5438], ["O", 0.7459, 0.4729, 0.5849], ["O", 0.7938, 0.2773, 0.8147], ["Al", 0.9189, 0.9483, 0.9337], ["Al", 0.5424, 0.0102, 0.8669], ["O", 0.3127, 0.0752, 0.7388], ["N", 0.6526, 0.7418, 0.7802], ["Al", 0.5418, 0.3841, 0.7332], ["O", 0.9872, 0.8785, 0.5861], ["Al", 0.5206, 0.2521, 0.6543], ["Al", 0.515, 0.8575, 0.7818], ["Al", 0.6268, 0.1054, 0.5094], ["O", 0.9489, 0.8717, 0.887], ["Al", 0.3282, 0.0653, 0.626], ["Al", 0.422, 0.0232, 0.7084], ["N", 0.487, 0.7895, 0.9458], ["N", 0.1666, 0.1031, 0.6261], ["Al", 0.9119, 0.4627, 0.502], ["N", 0.8549, 0.7254, 0.8255], ["Al", 0.1049, 0.5097, 0.9276], ["O", 0.2462, 0.4995, 0.7055], ["N", 0.7383, 0.7486, 0.5846], ["N", 0.2584, 0.4651, 0.944], ["O", 0.5385, 0.3447, 0.8298], ["N", 0.597, 0.7955, 0.5099], ["O", 0.6543, 0.1484, 0.9763], ["Al", 0.6822, 0.1305, 0.9188], ["N", 0.0714, 0.8936, 0.7982], ["N", 0.2405, 0.2324, 0.5497], ["Al", 0.3592, 0.1002, 0.5408], ["O", 0.8281, 0.0698, 0.9126], ["N", 0.8694, 0.3841, 0.455], ["Al", 0.6548, 0.0429, 0.7125], ["O", 0.9872, 0.4149, 0.5427], ["O", 0.825, 0.2553, 0.6367], ["Al", 0.5215, 0.7639, 0.7046], ["O", 0.2788, 0.6032, 0.6329], ["N", 0.8732, 0.3483, 0.7356], ["O", 0.0384, 0.0599, 0.936], ["N", 0.0471, 0.6226, 0.8947], ["N", 0.4263, 0.4296, 0.5619], ["N", 0.0051, 0.5726, 0.4693], ["O", 0.8108, 0.2328, 0.5532], ["O", 0.181, 0.8729, 0.8905], ["N", 0.1788, 0.8301, 0.6258], ["Al", 0.1836, 0.5066, 0.6548], ["O", 0.2172, 0.7329, 0.4701], ["Al", 0.8328, 0.0973, 0.6541], ["Al", 0.1398, 0.1409, 0.5159], ["O", 0.4441, 0.6637, 0.7413], ["Al", 0.9234, 0.5878, 0.8582], ["N", 0.8006, 0.4976, 0.6766], ["Al", 0.0513, 0.2007, 0.9089], ["O", 0.6034, 0.3124, 0.6014], ["N", 0.2165, 0.6367, 0.7879], ["Al", 0.315, 0.0458, 0.7888], ["Al", 0.7977, 0.4931, 0.7363], ["Al", 0.47, 0.4663, 0.8519], ["Al", 0.1277, 0.6404, 0.5001], ["Al", 0.2489, 0.3544, 0.7285], ["O", 0.7518, 0.9688, 0.678], ["Al", 0.4184, 0.6509, 0.6254], ["O", 0.9793, 0.6175, 0.589], ["O", 0.8242, 0.023, 0.6049], ["N", 0.295, 0.9857, 0.9606], ["N", 0.9085, 0.7768, 0.6548], ["Al", 0.1825, 0.0046, 0.9207], ["N", 0.3121, 0.4516, 0.8325], ["N", 0.533, 0.918, 0.7288], ["Al", 0.3354, 0.6168, 0.8238], ["N", 0.5853, 0.9957, 0.9213], ["O", 0.2661, 0.0443, 0.5041], ["O", 0.7741, 0.9022, 0.9608], ["N", 0.6014, 0.3656, 0.6823], ["O", 0.1406, 0.3693, 0.7696], ["Al", 0.8566, 0.0871, 0.5543], ["N", 0.7583, 0.0153, 0.5203], ["Al", 0.5911, 0.6465, 0.4937], ["N", 0.6418, 0.73, 0.8883], ["Al", 0.6993, 0.0231, 0.8102], ["Al", 0.3809, 0.3153, 0.8037], ["N", 0.2134, 0.5462, 0.5359], ["O", 0.7683, 0.1723, 0.7009], ["O", 0.4922, 0.5932, 0.8191], ["N", 0.4166, 0.7229, 0.5741], ["O", 0.8769, 0.8819, 0.7443], ["Al", 0.2407, 0.8958, 0.4882], ["N", 0.8576, 0.9977, 0.8202], ["N", 0.6551, 0.6104, 0.9698], ["N", 0.3573, 0.8866, 0.4473], ["Al", 0.0752, 0.4982, 0.5736], ["Al", 0.9256, 0.3392, 0.8329], ["Al", 0.6889, 0.7666, 0.8353], ["N", 0.3881, 0.2189, 0.6216], ["O", 0.0806, 0.9301, 0.4778], ["Al", 0.781, 0.3317, 0.6828], ["Al", 0.7656, 0.3174, 0.5922], ["N", 0.1676, 0.4038, 0.6078], ["N", 0.1075, 0.1669, 0.4593], ["O", 0.3422, 0.9721, 0.6669], ["Al", 0.6691, 0.5768, 0.9104], ["N", 0.6487, 0.4788, 0.7566], ["Al", 0.6432, 0.5339, 0.6701], ["Al", 0.0461, 0.7206, 0.6272], ["O", 0.3581, 0.7228, 0.866], ["Al", 0.2669, 0.3993, 0.5564], ["Al", 0.0617, 0.7749, 0.9074]]}, "definitions": "The barrier for holes is the channel's valence edge less the insulator's, and that for electrons is the insulator's conduction edge less the channel's. By our own rule, the glass's valence edge passes over one filled level for every 20 anions, which in oxides usually puts it 0.2 to 0.7 eV under the highest, and with nitrogen can put it further. Its conduction edge passes over up to as many empty levels that are spread over fewer than ten atoms.", "notes_on_the_results": {"why_null": "Most of this design's stacks have no gap, so charge can cross their interfaces and pin the line-up. The mean barriers are left null, as are those of each stack with no gap."}, "run_times": ["r²SCAN and HSE06 on the channel's crystal in our DFT code (8 atoms): 44 s on 16 vCPUs (Intel Xeon).", "melt, quench and vibrations of the glass with PET-MAD, 6 runs (132 atoms): 2,852 to 2,933 s each on 4 vCPUs (AMD EPYC).", "r²SCAN relaxation of the glass in our DFT code, 6 runs (132 atoms): 133 to 817 s each on 16 vCPUs (AMD EPYC, Intel Xeon).", "levels of the glass in our DFT code, once with HSE06 and twice with dielectric-dependent PBE0, 6 runs (132 atoms): 118 to 254 s each on 16 vCPUs (AMD EPYC, Intel Xeon).", "melt and quench of the insulator on the channel with PET-MAD, 10 runs (268 atoms): 638 to 1,777 s each on 16 vCPUs (AMD EPYC, Intel Xeon).", "r²SCAN relaxation of the stack in our DFT code, 10 runs (268 atoms): 282 to 607 s each on 16 vCPUs (AMD EPYC, Intel Xeon)."]}